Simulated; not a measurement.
{"formula": "ZrNi15Si4", "space_group": "P4/mmm", "property": "optical response and colour of a metal", "method": {"name": "r²SCAN", "program": "dft", "known_error": "In our tests on 21 metals, its reflectance near 633 nm missed the measured one by 4 percentage points in the median, but by 19 to 28 in copper, TiN and AuAl₂, and in an earlier test by 38 in VN."}, "notes": ["The spectrum is that of independent particles, without local fields or spin–orbit coupling. The free electrons' damping isn't calculated, but taken as 0.1 eV. The transitions between bands are smeared by 0.1 eV, and their lifetimes, which would smooth peaks and dips, are left out.", "A reflectance is a flat surface's at normal incidence, and the colour is that of its mirror reflection in daylight. They and ε are means over polarisations. The film is free-standing and has that mean ε, and the sunlight is AM1.5G. The sphere is far smaller than the wavelength, and a value for a range is a mean over photon energy.", "The lowest plasmon is taken as the first energy at which ε₁ rises through zero with an ε₂ under 2, or under 5 if that zero is sharp. The strongest peak of energy loss can lie far higher. Over 8 eV ε₁ often grazes zero, so the plasmon can be many eV wide, and another zero could have counted. Its energy hasn't been tested against measurement."], "structure": {"cell": {"a": 3.534, "c": 17.419}, "sites": [["Zr", "1a", 0, 0, 0], ["Ni", "1c", 0.5, 0.5, 0], ["Ni", "2e", 0, 0.5, 0.5], ["Ni", "2h", 0.5, 0.5, 0.2087], ["Ni", "2h", 0.5, 0.5, 0.4025], ["Ni", "4i", 0, 0.5, 0.1122], ["Ni", "4i", 0, 0.5, 0.3051], ["Si", "2g", 0, 0, 0.2081], ["Si", "2g", 0, 0, 0.4029]], "relaxed_in": "r²SCAN", "starting_structure": "a guess, made by putting other elements into a known structure and scaling its cell"}, "values": {"unscreened_plasma_energy_of_free_electrons_eV": 1.91, "least_unscreened_plasma_energy_over_polarisations_eV": 1.28, "polarisation_of_plasmon_and_onset": "across c", "lowest_plasmon_eV": 19.05, "interband_onset_eV": null, "reflectance_percent": {"450 nm": 55, "550 nm": 64, "633 nm": 67, "650 nm": 67}, "permittivity_at_633_nm": {"ε1": -10, "ε2": 32}, "interband_ε2": {"0.5 eV": 32, "0.75 eV": 55, "1 eV": 50, "1.25 eV": 56, "1.5 eV": 54, "2 eV": 30, "3 eV": 12, "5 eV": 8.5}, "plasmonic_quality_−ε1/ε2_at_633_nm": 0.32, "colour_CIELAB": {"L*": 84, "a*": -1, "b*": 8, "C*": 8}, "sunlight_absorbed_by_an_opaque_piece_percent": 37, "daylight_through_a_10_nm_film_percent": 18, "width_of_hyperbolic_range_eV": 0.0, "absorption_of_a_small_sphere_in_water_um2_per_um3": {"400 to 700 nm": 15, "700 to 1350 nm": 2.6}, "mean_interband_ε2_from_800_to_2500_nm": 52}, "ground_state": {"method": "r²SCAN", "program": "dft", "energy_above_hull_meV_per_atom": 30, "magnetic_order": "none"}, "notes_on_the_results": {"notes": ["The free electrons' plasma energy is 1.91 eV (2.2 across c and 1.3 along c). The plasmon is given for light polarised across c, where the crystal conducts best. That polarisation's ε₁ first rises through zero at 0.24 eV, but with an ε₂ of 52 that is too damped to count as a plasmon. The lowest zero that is sharp, or has little loss, is the plasmon at 19.05 eV.", "Up to 8 eV, the mean ε₂ of the transitions between bands has a local peak of 60 at 1.4 eV. For light polarised across c, the ε₂ of the transitions between bands is already over 1 at 0.3 eV, the lowest energy that is looked at, so no onset is given. A clear window, in which it stays under 1 just above the plasmon, is looked for only where the plasmon lies under 5 eV.", "The absorption of a small sphere of it in water has no strong, clear peak between 0.5 and 5 eV, but rises to 56 μm² per μm³ by 5 eV. The sphere's plasmon needs ε₁ near −3.5 and a small ε₂.", "From 5.08 eV to 5.47 eV, ε₁ is negative for one polarisation and positive for another, and that is the widest of several such stretches. But to count as hyperbolic it has to be larger in size than ε₂ in both, and no such range is 0.05 eV wide. Within that stretch it comes nearest at 5.24 eV, where ε is −0.97 + 8.0i across c and 0.59 + 8.0i along c."]}, "run_times": {"this_property": ["r²SCAN single point with independent-particle optics (20 atoms, 288 k-points, 305 bands, k·p interpolation between the k-points): 7.5 min on 4 vCPUs (Intel Xeon)."]}}